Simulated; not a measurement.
{"formula": "SbI3", "space_group": "R-3", "property": "point defect", "of": {"defect": "Sn on Sb's site"}, "method": {"name": "HSE06 supercell at one k-point, with the atoms held where r²SCAN+rVV10 left them after a search in PBEsol, and corrected for its size", "program": "VASP 6.6.1, with our DFT code for the band gap and the permittivities, and pydefect 0.10.1 for the correction", "known_error": "Twenty donors' levels were 0.13 eV from measured ones on average, but the eight deeper than 0.1 eV were 0.3 off and the worst 1.2; it binds localised holes less deeply than our study in r²SCAN, by up to 2 eV in the widest gaps."}, "notes": ["Charges from +1 to −1 were calculated, in a supercell of 48 atoms whose images lie 13.3 Å apart. There, at one mean-value k-point, away from Γ, VASP relaxed nine defect structures with PBEsol, and then, with r²SCAN+rVV10, the best at each charge that the defect held. A relaxation stops, often at its first step in the second functional, once it is predicted to gain under 4 meV more in the first or 8 meV in the second, and that gain is counted. One that runs out of steps may have up to 50 meV left. The size correction (after Kumagai and Oba) uses a static permittivity of 7 to 22 by axis.", "Only the nearest neighbours are listed, so longer bonds may be left out.", "The remaining notes are on the crystal's structure and ground state.", "The gap of a halide in r²SCAN+rVV10 is typically 25 to 35% too narrow, by our tests.", "With spin–orbit coupling a gap in r²SCAN+rVV10 is usually too narrow, so it needn't be nearer the real one than the gap without."], "caution": "Some of these results are doubtful; see the notes after them.", "structure": {"cell": {"a": 7.424, "c": 20.703}, "sites": [["Sb", "6c", 0, 0, 0.1683], ["I", "18f", 0.0058, 0.3366, 0.919]], "relaxed_in": "r²SCAN+rVV10", "starting_structure": "a measured one from the Crystallography Open Database"}, "values": {"host_band_gap_eV": 2.61, "stable_charges": [1, -1], "further_charges_may_be_stable": true, "transition_levels": [{"charges": "+1/-1", "above_valence_band_eV": 0.74, "below_conduction_band_eV": 1.88}]}, "ground_state": {"method": "r²SCAN+rVV10", "program": "our DFT code", "energy_above_hull_meV_per_atom": 0, "magnetic_order": "none"}, "notes_on_the_results": {"notes": ["VASP then ran HSE06 on four of the defect's structures and on the perfect cell, with the atoms held. Those are the states that were stable in r²SCAN or might become so, and the hybrid hasn't tested any other charge. The valence-band top is the perfect cell's highest level, moved by r²SCAN's step from its k-point to the true top, and the gap of 2.6 eV is HSE06's by our DFT code. These values leave out spin–orbit coupling, which narrows the ground state's gap by 0.41 eV.", "As the Fermi level rises through the gap, the defect's charge goes from +1 to −1. (+1/−1) lies 0.74 eV above the valence-band top and 1.88 eV below the conduction-band bottom. It takes more than one electron at once, but there the charge 0 lies 0.01 eV higher, so near that a negative U isn't shown.", "Counting from the valence-band top, the study from r²SCAN+rVV10's energies, in the same gap, has (+1/0) unsettled at 0.54 eV; (0/−1) at 0.91 eV. That study's energy at a charge of 0 isn't plain r²SCAN's, whose self-interaction tends to spread a carrier. The trapped hole's energy is taken from its orbital, as calculated in the same structure without that carrier.", "At a charge of −1, it has 6 I at 3.10 to 3.18 Å, where Sb had 6 I at 3.00 to 3.07 Å. At a charge of +1, it has 6 I at 2.88 to 2.95 Å, where Sb had 6 I at 3.00 to 3.07 Å.", "With self-interaction taken out, the study in r²SCAN traps a hole 0.91 eV from the valence-band top, at a charge of 0. Methods can differ by half an eV or more on such a carrier, even on one structure.", "HSE06 often makes so wide a gap too narrow, by a few tenths of an eV or, in the widest, by over 2 eV, so levels may lie further from one edge or both than is given, and one just inside the true gap may be missed."]}, "run_times": {"this_property": ["Our DFT code, r²SCAN single point, 2 runs (8 atoms): 9 s (3×3×3 k-mesh) and 13 s (5×5×5 k-mesh) on 4 vCPUs (AMD EPYC).", "Our DFT code, r²SCAN single point with band energies, 3 runs (8 atoms, 3×3×3 k-mesh): from 11 s (bands at 15 k-points) to 17 s (bands at 51 k-points) on 4 vCPUs (AMD EPYC), summing to 43 s.", "Our DFT code, HSE06 single point with band energies (8 atoms, 3×3×3 k-mesh, bands at 6 k-points): 50 s on 16 vCPUs (AMD EPYC).", "Our DFT code, r²SCAN single point with band energies (8 atoms, 4×4×4 k-mesh, bands at 4 k-points): 12 s on 4 vCPUs (AMD EPYC).", "Our DFT code, r²SCAN DFPT Γ-point phonons, permittivity and Born charges with their ground state (8 atoms, 4×4×4 k-mesh, further k-points of its own for the field's response): 23 s on 16 vCPUs (AMD EPYC).", "pydefect, finite-size charge corrections, 17 runs: 2 to 3 s each on 4 vCPUs, summing to 40 s.", "Its runs, timed or not, include those on the perfect crystal, and the semilocal search for the defect's structures."]}}